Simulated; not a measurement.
{"formula": "SmCoSi2", "space_group": "Cmcm", "property": "orbital make-up of the electronic states", "method": {"name": "r²SCAN, with Löwdin's projections of the states", "program": "our DFT code", "known_error": "In our tests on 61 crystals, our DFT code and VASP agreed within 0.05 eV on a centre and 1 point on a share nine times in ten, but another choice of orbitals often changes a share by 10 to 60% of itself, and typically moves a centre by 0.1 eV, or by 0.3 for an early metal's d and 0.7 for a metal's p."}, "notes": ["Our DFT code projects the states on free atoms' orbitals, made orthogonal by Löwdin's method, and our own script averages over energy, so counts and shares are approximate.", "A shell's centre is the mean energy of the middle 80% of its filled states, over all its element's atoms, and its marks are the means around their 10% and 90% points. Its count includes its share of the bonds, so a formally empty shell has one too.", "Energies are from the Fermi level, and states are counted down to −12 eV, or −17 for Sm 5d and Si 3p. A shell may have gaps between its marks, so its centre is a mean and needn't be a level. Weight in a distant band can pull a mark far out, and the centre too.", "Densities of states are of both spins, and are converged to about 5%, except beside narrow peaks and in dips. Those at the Fermi level are averaged over about 0.1 eV, so beside a steep edge they take in its tail.", "The rest of the states lies in shells that aren't named, such as most elements' outer s, or in no orbital, as between the atoms. Most metals' empty p shells aren't projected on, so their neighbours' counts and shares take in part of that weight.", "The d shell of Sm is wide enough to take in part of the neighbours' states, so its weight in the filled states and at the Fermi level can be too high.", "The remaining notes are on the crystal's structure and ground state.", "A real form can lie above another if it is made at high pressure or temperature. DFT can also misrank two forms, as r²SCAN puts rutile above anatase, and hcp Co above bcc.", "Sm is calculated as trivalent, with its 4f electrons held in the core, so their moment and levels are left out. Its PAW file is pslibrary's, regenerated with an added f projector that was set by agreement with VASP.", "r²SCAN puts the magnetic metals Cr, Fe and Co too low in energy beside many of their compounds, so one that has been made can seem unstable, most of all where that element is among its competing phases."], "values": {"filled_shells": {"Sm 5d": {"electrons_per_atom": 2.4, "centre_eV": -2.77, "lower_mark_eV": -8.0, "upper_mark_eV": -0.4}, "Co 3d": {"electrons_per_atom": 8.1, "centre_eV": -1.64, "lower_mark_eV": -3.5, "upper_mark_eV": -0.5}, "Si 3p": {"electrons_per_atom": 2.8, "centre_eV": -3.37, "lower_mark_eV": -7.0, "upper_mark_eV": -0.9}}, "states_at_the_fermi_level_per_eV_per_atom": 0.46, "mean_states_per_eV_per_atom_in_ranges_from_the_fermi_level": {"−1.5 to 0 eV": 1.05, "−0.3 to 0 eV": 0.57, "0 to 0.3 eV": 0.43, "0 to 1.5 eV": 0.32}, "shares_at_the_fermi_level_percent": {"Co 3d": 41, "Sm 5d": 27, "Si 3p": 23, "the rest": 10}, "states_at_the_fermi_level_per_eV_per_atom_of_its_element": {"Sm 5d": 0.5, "Co 3d": 0.74, "Si 3p": 0.21}}, "structure": {"cell": {"a": 4.096, "b": 16.216, "c": 4.013}, "sites": [["Sm", "4c", 0, 0.1077, 0.25], ["Co", "4c", 0, 0.319, 0.25], ["Si", "4c", 0, 0.4565, 0.25], ["Si", "4c", 0, 0.75, 0.25]], "relaxed_in": "r²SCAN", "starting_structure": "a calculated one from the Materials Project"}, "ground_state": {"method": "r²SCAN", "program": "our DFT code", "energy_above_hull_meV_per_atom": 15, "magnetic_order_without_4f_moments": "none"}, "notes_on_the_results": {"notes": ["Within 1.5 eV of the Fermi level the density of states, per eV and atom and averaged over about 0.1 eV, is highest (1.77) at −1.20 eV. It stays above half of that from −1.68 to −0.88 eV, which reaches beyond those 1.5 eV. Within 1.5 eV of the Fermi level it is lowest (0.20) at +1.40 eV.", "The remaining notes are on the crystal's structure and ground state.", "The crystal lies 15 meV per atom above another structure of this formula, one from our own calculations in space group Pmmn."]}, "run_times": {"this_property": ["Our DFT code, r²SCAN single point with density of states (8 atoms, 9×9×9 k-mesh, 4,624-point k-mesh for the density of states): 27 s on 16 vCPUs (AMD EPYC)."]}}